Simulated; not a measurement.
{"material": "amorphous Si₆₃Ca₃₇ oxynitride with 40% N", "family": "silicate glasses and oxynitrides", "design": {"base": "Si", "second": "Ca", "second_percent": 37, "third": null, "third_percent": 0, "fourth": null, "fourth_percent": 0, "nitrogen": 40}, "nominal_atomic_percent": {"Ca": 15.69, "N": 23.04, "O": 34.56, "Si": 26.71}, "method": "One cell of this glass, which learned potentials quenched from the melt and DFT then relaxed. One cell's values scatter about the glass's. Springs kept the hot anions from pairing. So fast a quench leaves more disorder than a real glass has, and the composition may really crystallise or unmix. VASP then calculated the cells in r²SCAN+rVV10 at one k-point, without spin. A cell counts as relaxed if no force is over 0.15 eV/Å. A learned potential proposes how the ions follow a strain or a field, and directions in which it slides are pinned. That can leave one cell's modulus a fifth too high. The moduli are Voigt's averages, an upper bound. Neighbours are counted within 1.32 times the cation's usual distance to its three nearest anions, and their means are over the cations. The mean bond length averages each kind of bond's median. The formation energy is from the elements' crystals and molecules, whose runs had their own cutoff and k-meshes, with no correction. The electrons' responses are plain r²SCAN's. The spectrum is of independent electrons on a finer mesh, with the empty bands raised by HSE06's shift. Tauc's line is fitted where α is 30,000 to 200,000 per cm, and no gap is given where it ends well below the cells' lowest transitions. The index is at 633 nm, from ε∞ in a finite field, with that spectrum's dispersion.", "check_against_measurements": {"summary": "Against measurements on dense films and bulk glasses of oxides and oxynitrides, this method's mean error, and its root-mean-square error in a change, were: density 1% low and 5% (45 cases); Young's modulus 18% low and 21% (29 cases); index 1% high and 3% (34 cases); dielectric constant κ 3% low and 37% (76 cases); Tauc gap 13% low and 23% (31 cases, and 1 with no value). Over amorphous materials of all sorts, they were 1% high and 2% for 50 bond lengths, and 1% high and 13% for 53 coordination numbers. No formation energy or thermal conductivity was compared.", "properties": {"density": {"bar": "met", "least_change_taken_as_resolved": "12%"}, "Young's modulus": {"bar": "missed, with an error in a change of 21% (23% among films), against a bar of 11% and 64% for predicting no change", "least_change_taken_as_resolved": "26%"}, "refractive index": {"bar": "missed, with an error in a change of 4.1% among films, against a bar of 3.5% and 19% for predicting no change", "least_change_taken_as_resolved": "7%"}, "dielectric constant κ": {"bar": "missed, with an error in a change of 37% (45% among films), against a bar of 15% and 90% for predicting no change", "least_change_taken_as_resolved": "57%"}, "Tauc gap": {"bar": "missed, with an error in a change of 23%, against a bar of 9% and 39% for predicting no change", "least_change_taken_as_resolved": "26%"}, "mean bond length": {"bar": "missed, with an error in a change of 2.7% among films, against a bar of 2% and 22% for predicting no change", "least_change_taken_as_resolved": "4%"}, "mean coordination number": {"bar": "missed, with an error in a change of 13% (15% among films), against a bar of 10% and 69% for predicting no change", "least_change_taken_as_resolved": "17%"}}}, "atoms_in_the_cell": {"Ca": 17, "N": 24, "O": 35, "Si": 27}, "density_g_per_cm3": 2.795, "youngs_modulus_gpa": 91.462, "mean_coordination": 4.568, "mean_bond_length_angstrom": 2.026, "formation_energy_ev_per_atom": -2.316, "static_dielectric_constant": 9.831, "refractive_index": 1.79, "tauc_gap_ev": 4.76, "bulk_modulus_gpa": 68.971, "shear_modulus_gpa": 35.756, "electronic_dielectric_constant": 3.122, "hse06_gap_between_levels_at_gamma_ev": 3.929, "failures": [], "structure_from_the_learned_potential": {"cubic_cell_side_angstrom": 11.185, "positions_angstrom": {"Ca": [[0.318, 0.335, 10.941], [7.97, 5.023, 4.813], [3.685, 10.154, 9.651], [4.032, 1.956, 1.316], [1.938, 4.348, 2.966], [10.146, 10.448, 5.089], [6.92, 1.888, 4.271], [9.037, 3.741, 9.919], [4.575, 6.202, 8.536], [2.152, 9.724, 6.148], [10.521, 5.496, 7.317], [2.145, 4.6, 9.159], [3.772, 6.974, 1.247], [8.638, 10.331, 1.049], [7.007, 9.45, 6.899], [1.658, 10.684, 3.091], [6.863, 0.527, 9.365]], "N": [[9.866, 10.163, 9.748], [7.674, 3.03, 6.303], [6.866, 5.447, 1.994], [5.794, 4.422, 4.303], [5.207, 2.117, 7.642], [0.909, 3.375, 4.849], [0.36, 0.883, 8.481], [9.156, 3.751, 3.03], [1.73, 2.718, 7.534], [5.312, 0.386, 5.396], [1.065, 0.61, 5.646], [9.073, 5.985, 1.073], [10.05, 3.238, 7.755], [0.417, 3.444, 9.964], [4.053, 6.44, 5.672], [8.679, 0.78, 7.79], [10.478, 2.283, 0.901], [8.41, 1.149, 2.469], [3.878, 9.213, 4.767], [3.161, 0.289, 7.452], [1.907, 8.287, 2.171], [6.005, 2.695, 2.19], [6.079, 9.593, 9.147], [1.69, 5.219, 6.837]], "O": [[0.449, 4.969, 1.081], [0.563, 9.0, 4.398], [5.583, 4.678, 6.955], [8.647, 8.222, 8.202], [10.908, 6.834, 2.853], [6.671, 3.324, 9.036], [10.989, 10.019, 1.487], [1.883, 9.858, 0.005], [4.697, 1.559, 10.262], [3.48, 3.732, 5.531], [9.812, 1.695, 5.489], [6.286, 7.959, 5.006], [8.182, 9.6, 4.846], [7.148, 0.79, 0.27], [4.739, 7.611, 10.47], [7.943, 3.357, 0.623], [11.009, 1.371, 3.355], [2.428, 6.766, 9.209], [4.22, 4.142, 9.506], [1.764, 7.684, 6.749], [0.07, 7.586, 0.338], [3.791, 0.24, 3.019], [7.806, 8.073, 2.64], [1.728, 6.543, 4.358], [11.149, 7.648, 8.624], [9.104, 5.763, 9.131], [7.202, 7.9, 0.171], [6.657, 6.895, 8.888], [4.062, 4.631, 2.069], [10.424, 9.858, 7.319], [4.803, 7.227, 3.054], [8.33, 6.169, 6.703], [1.947, 2.85, 1.113], [2.02, 9.365, 8.505], [6.078, 10.022, 3.293]], "Si": [[1.598, 7.857, 8.413], [5.006, 2.777, 9.283], [9.768, 2.184, 2.447], [4.74, 4.809, 5.502], [2.325, 6.428, 5.892], [10.066, 8.874, 8.651], [5.585, 4.348, 2.608], [8.143, 6.637, 8.232], [1.917, 3.714, 6.143], [7.316, 1.949, 1.384], [7.104, 8.898, 3.896], [7.62, 6.911, 1.443], [6.441, 3.305, 7.347], [0.19, 1.882, 4.889], [0.243, 2.635, 8.506], [4.682, 10.566, 4.092], [0.978, 7.74, 3.46], [10.062, 11.179, 8.343], [10.721, 6.353, 1.29], [0.922, 8.917, 0.934], [1.65, 1.022, 7.222], [0.52, 3.325, 0.472], [9.037, 2.201, 6.875], [6.187, 8.168, 10.004], [8.359, 4.516, 1.756], [4.651, 7.723, 4.546], [4.488, 0.926, 6.711]]}}, "structure_relaxed_by_dft": {"cubic_cell_side_angstrom": 11.153, "positions_angstrom": {"Ca": [[0.366, 0.35, 10.925], [7.936, 5.074, 4.764], [3.677, 10.095, 9.648], [4.013, 1.943, 1.314], [1.942, 4.3, 3.002], [10.112, 10.422, 5.035], [6.949, 1.934, 4.263], [9.012, 3.67, 9.867], [4.533, 6.197, 8.475], [2.154, 9.709, 6.12], [10.485, 5.491, 7.221], [2.116, 4.64, 9.214], [3.719, 6.907, 1.2], [8.636, 10.287, 1.034], [6.993, 9.322, 6.868], [1.676, 10.648, 3.08], [6.815, 0.524, 9.335]], "N": [[9.856, 10.145, 9.752], [7.678, 3.076, 6.294], [6.842, 5.41, 1.97], [5.784, 4.399, 4.279], [5.196, 2.127, 7.606], [0.85, 3.4, 4.905], [0.374, 0.885, 8.467], [9.102, 3.72, 3.04], [1.79, 2.71, 7.549], [5.313, 0.429, 5.337], [1.079, 0.625, 5.649], [9.049, 5.946, 1.052], [10.093, 3.265, 7.695], [0.407, 3.416, 9.957], [4.042, 6.432, 5.623], [8.664, 0.874, 7.87], [10.438, 2.264, 0.916], [8.39, 1.119, 2.473], [3.882, 9.202, 4.73], [3.186, 0.263, 7.42], [1.893, 8.229, 2.176], [5.992, 2.669, 2.178], [6.042, 9.554, 9.076], [1.731, 5.22, 6.877]], "O": [[0.464, 4.954, 1.1], [0.563, 8.964, 4.409], [5.547, 4.68, 6.926], [8.599, 8.193, 8.253], [10.84, 6.82, 2.857], [6.644, 3.333, 9.016], [10.977, 9.999, 1.498], [1.908, 9.828, 0.033], [4.679, 1.562, 10.232], [3.443, 3.745, 5.459], [9.759, 1.65, 5.492], [6.272, 7.899, 4.943], [8.169, 9.535, 4.837], [7.129, 0.741, 0.269], [4.722, 7.585, 10.433], [7.925, 3.313, 0.613], [10.986, 1.365, 3.373], [2.418, 6.802, 9.235], [4.195, 4.154, 9.473], [1.802, 7.684, 6.756], [0.06, 7.568, 0.332], [3.789, 0.245, 2.98], [7.798, 8.049, 2.593], [1.682, 6.504, 4.376], [11.098, 7.627, 8.578], [9.072, 5.688, 9.066], [7.194, 7.864, 0.131], [6.618, 6.853, 8.835], [4.038, 4.586, 2.052], [10.321, 9.855, 7.297], [4.765, 7.2, 2.994], [8.307, 6.218, 6.649], [1.933, 2.82, 1.134], [1.952, 9.395, 8.503], [6.079, 9.992, 3.262]], "Si": [[1.578, 7.871, 8.413], [4.98, 2.784, 9.248], [9.737, 2.16, 2.463], [4.723, 4.807, 5.461], [2.329, 6.417, 5.892], [10.022, 8.863, 8.648], [5.566, 4.315, 2.588], [8.116, 6.606, 8.205], [1.916, 3.715, 6.161], [7.293, 1.906, 1.381], [7.098, 8.859, 3.858], [7.592, 6.87, 1.408], [6.425, 3.32, 7.324], [0.176, 1.884, 4.911], [0.28, 2.634, 8.482], [4.692, 10.555, 4.059], [0.959, 7.701, 3.463], [10.027, 0.021, 8.355], [10.685, 6.331, 1.287], [0.928, 8.883, 0.944], [1.679, 1.015, 7.228], [0.508, 3.306, 0.492], [9.029, 2.233, 6.878], [6.167, 8.136, 9.95], [8.332, 4.481, 1.74], [4.628, 7.702, 4.489], [4.49, 0.93, 6.668]]}}, "run_times": ["melt and quench on the learned potential PET-MAD-S 1.6 (with VASP's single points, to correct its pressure), 6 runs (97 to 104 atoms): 3,815 to 12,398 s each on 4 vCPUs (AMD EPYC, Intel Xeon).", "r²SCAN+rVV10 relaxation in VASP, 6 runs (97 to 104 atoms): 330 to 1,163 s each on 16 vCPUs (AMD EPYC, Intel Xeon).", "r²SCAN response to a field in VASP, 4 runs (97 to 104 atoms): 1,301 to 1,856 s each on 16 vCPUs (AMD EPYC).", "r²SCAN+rVV10 force constants in VASP, 4 runs (97 to 104 atoms): 461 to 786 s each on 16 vCPUs (AMD EPYC, Intel Xeon).", "r²SCAN+rVV10 elastic constants in VASP, 6 runs (97 to 104 atoms): 627 to 1,909 s each on 16 vCPUs (AMD EPYC, Intel Xeon).", "HSE06 levels in VASP, 4 runs (97 to 104 atoms): 148 to 250 s each on 16 vCPUs (AMD EPYC, Intel Xeon).", "r²SCAN optical spectrum in VASP, 4 runs (97 to 104 atoms): 697 to 888 s each on 16 vCPUs (AMD EPYC, Intel Xeon)."]}